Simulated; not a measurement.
{"property": "binding of a point defect to a dislocation", "host": "AlAs", "host_structure": "zinc-blende", "dislocation": "perfect 60° dislocation", "burgers_vector": "1/2⟨110⟩, 4.02 Å long", "line": "⟨110⟩", "glide_plane": "{111}", "core": "Al core", "form": "glide set, with a 5/7 ring and a single period (rings as seen along the line)", "defect": "interstitial Ni", "series": ["Interstitials at the perfect 60° dislocation (Al core) in AlAs, by defect", "Interstitial Ni at the dislocations of AlAs, by dislocation"], "definition": "The defect's energy in the perfect crystal less that at its best place found at the core, each over the same cell without it, so that a positive value means attraction. The defect is defined by the atoms added and removed, and may take any shape. The main value has the Fermi level at the middle of each method's own gap, and on each side the charge that HSE06 makes stable there, among those found. The cores' own bands keep their filling.", "cell": "A periodic cell of 576 atoms, 16.1 Å long along the line, has two straight dislocations of opposite sign. Each lies 20 Å from the nearest other, and the cell was strained to cancel its mean stress, except along the line. They were begun undissociated, and the cell is too small for widely split partials. The two cores are chemically unlike, and can carry opposite charges, which shifts each one's electrostatic potential. One dislocation takes the defect.", "method": "Plane-wave PAW DFT in our DFT code, at 0 K, with no vibrations or spin–orbit coupling. Every run has a cutoff of 330 eV (the middle of its fade, and below the program's default for many elements), with our DFT code's larger frozen core for As, and Gaussian smearing of 0.01 eV. r²SCAN relaxed the structures, at its own lattice. The values in HSE06 and a dielectric-dependent r²SCAN hybrid (12.1% exact exchange, which is 1/ε∞ in r²SCAN) are single points on those. Each supercell's energy follows our DFT code's search for lower electronic states, magnetic ones included. The reference is a perfect supercell of 576 atoms with the same length along the line. Forces are under 0.02 eV/Å, at the k-point (¼, ¼, ¼). Charged cells have Kumagai and Oba's correction, with r²SCAN's static permittivity (a mean of 10.3), and the two cells are aligned by the potential at the atoms farthest from the cores. A charge counts only where our own test finds its carriers bound to the defect, and not spread through the cell or along a core. A carrier that only a hybrid's own relaxation would trap is missed.", "search": "At the core the learned potential PET-OMat made 96 relaxations, from unlike hollows and other places and from random leaps. At each charge of the main search another learned potential relaxed 76 starts. In 136 more in all, the interstitial had changed places with a near atom. DFT relaxed 25 structures: the lowest of those, and at other charges its own lowest, and some for their likeness to the crystal's best. The perfect crystal was searched likewise, with 11 in DFT.", "known_errors": "This kind of calculation missed its small check against measurements. In Si, r²SCAN binds neutral O 44% and neutral B 90% more strongly than measured, and neutral Au 53% more weakly, though measurements average over sites. A weaker check of sites, mostly against images of nitride alloys, passed with 9 of 10: in eight cases in GaN, AlN and diamond (four from one experiment) r²SCAN puts the solute on the observed side of the core, as its size alone would, and in GaN it picks the dislocation that gathers more Al, but not the one that gathers more Mg. Binding energies in other hosts, and the charge levels, are unchecked. In 15 repeats, a cell with 1.8 times the atoms changed r²SCAN's binding by 0.025 eV (3%) on average, and by up to 0.08 eV (20%) for a charged dopant in GaAs. In 5, a longer line changed it by 0.016 eV (1%) on average. In 29 random cases, two searches from different seeds, one twice as wide and neither with exchanges of atoms, gave main values within 0.05 eV in 25. For a vacancy and an interstitial in SiC they differed by 0.6 and 0.7 eV (19 and 66%). In 6 cases the energy at some charge differed by over 0.1 eV, so the other charges and the levels are less sure. On 67 bindings in 14 semiconductors, r²SCAN in VASP differed by 0.024 eV (2%) on average, and at most by 0.18 eV (43%), for Cu in InP. That leaves out five in which VASP ended in another spin state, and those in which it gave no value. In 58 tests of r²SCAN, PBEsol and RPBE on small cells, these settings gave forces within 0.5% of those at 600 eV with the default cores.", "charge": {"at_the_core": 0, "in_the_perfect_crystal": 0}, "binding_energy_eV": {"r²SCAN": 1.07, "HSE06": 0.9, "dielectric-dependent r²SCAN hybrid": 1.0}, "agreement": "All find attraction. They span 0.17 eV, or 17% of their mean size.", "by_charge": {"+2": {"r²SCAN at the core": "changes the other dislocation's bonds, probably by passing carriers to it", "r²SCAN in the perfect crystal": "4 As + 6 Al at 2.41–2.97 Å, 2.0 μB, and metastable, as freeing carriers to a band gains 0.21 eV"}, "+1": {"r²SCAN at the core": "3 As + 3 Al at 2.34–2.60 Å, 1.0 μB, but not stable while the clean core is neutral, so the core itself may hold these carriers", "r²SCAN in the perfect crystal": "3 As + 3 Al at 2.32–2.57 Å, 1.0 μB"}, "0": {"r²SCAN at the core": "5 Al + 1 As at 2.25–2.77 Å, 0.0 μB", "r²SCAN in the perfect crystal": "3 As + 3 Al at 2.38–2.46 Å, 0.0 μB", "binding_eV": {"r²SCAN": 1.07, "HSE06": 0.9}}, "−1": {"r²SCAN at the core": "5 Al + 1 As at 2.32–2.75 Å, 1.0 μB", "r²SCAN in the perfect crystal": "leaves electrons in a band"}, "−2": {"r²SCAN at the core": "1 As + 5 Al at 2.33–2.78 Å, 0.0 μB, but not stable while the clean core is neutral, so the core itself may hold these carriers", "r²SCAN in the perfect crystal": "4 Al + 3 As at 2.34–2.46 Å, 0.0 μB, and metastable, as freeing carriers to a band gains 0.47 eV"}}, "charge_levels": {"about": "Transitions between the charges that count, in eV above the perfect crystal's valence edge, so with no shallow, hydrogen-like ones. HSE06 has only the charges that r²SCAN makes stable, or nearly so, in or near its gap, at the core or in the crystal. The core's are given only within the window in which the clean core stays neutral, as judged by the clean array's bands and by opening or forming a bond to trap two carriers, with like trials of one.", "r²SCAN": {"crystal's_gap": 1.81, "in_the_perfect_crystal": {"+1/0": 0.39}, "window": [0.4, 1.21], "at_the_core": {"0/−1": 1.18}, "binding_eV_with_the_Fermi_level_at_the_window's_ends": [1.07, 1.1]}, "HSE06": {"crystal's_gap": 2.09, "in_the_perfect_crystal": {"+1/0": 0.89}, "window": [0.43, 1.48], "at_the_core": {"0/−1": 1.42}, "binding_eV_with_the_Fermi_level_at_the_window's_ends": [0.44, 0.96]}}, "by_place": {"about": "r²SCAN's binding at each unlike place that it relaxed, with the charge 0 there and in the perfect crystal.", "columns": ["x from the core's middle (Å)", "y", "the clean site's volume (% over the crystal's)", "nearest atoms", "binding (eV)"], "rows": [[1.2, -0.2, 8.1, "5 Al + 1 As at 2.25–2.77 Å", 1.07], [1.1, 1.3, 5.6, "5 Al + 2 As at 2.38–2.83 Å", 1.04], [-0.3, 1.5, 0.4, "4 Al + 3 As at 2.35–2.76 Å", 0.7], [-1.9, -4.6, 7.0, "3 Al + 3 As at 2.37–2.65 Å", 0.25]]}, "structures_in_r²SCAN": {"about": "Of the main states. Atoms are given in Å from the guest, with z along the line, and at the core y normal to {111}. The crystal's nearest neighbours are 2.46 Å apart. An interstitial's clean site is the six nearest atoms of the clean cell. A Löwdin charge depends on its basis, and suits only a comparison of the two places.", "clean_core": {"period_ang": 4.02, "in_8.03_ang_of_line": {"rings_of_3_4_5_or_7_atoms": {"5": 2, "7": 6}, "atoms_without_their_four_usual_neighbours": {"Al bonded to 1 Al and 2 As": 2, "Al bonded to 1 Al and 3 As": 2}}, "shortest_and_longest_bonds_ang": {"Al–As": [2.38, 2.64], "Al–Al": [2.53, 2.53]}, "least_and_greatest_bond_angle_deg": [92, 141]}, "at_the_core": {"ang_from_the_core's_middle": 1.2, "side": "level with its middle", "clean_site's_Voronoi_volume_percent_over_the_crystal's": 8.1, "electron's_potential_energy_at_the_clean_site_over_the_far_atoms'_eV": 0.01, "nearest_atoms": "5 Al + 1 As at 2.25–2.77 Å", "host_atoms_that_moved_over_0.3_bonds": 0, "Lowdin_charge_e": 0.51, "moment_added_to_the_cell_muB": 0.0, "atoms": ["Ni 0.00 0.00 0.00", "Al -1.46 1.16 1.27", "Al 1.42 0.99 -1.53", "As 2.31 -0.20 0.45", "Al -1.33 1.00 -1.70", "Al 1.02 0.89 2.24", "Al 1.26 -2.46 0.17", "As -1.31 -3.03 -0.07", "As -3.49 -0.05 1.60", "As 1.63 3.38 -1.29", "As -1.77 3.51 0.96", "Al -2.71 -2.41 1.89", "As 1.99 -0.08 -3.64", "As -3.36 -0.06 -2.44", "Al -2.70 -2.45 -2.14", "Al 0.53 4.23 0.74"]}, "in_the_perfect_crystal": {"nearest_atoms": "3 As + 3 Al at 2.38–2.46 Å", "host_atoms_that_moved_over_0.3_bonds": 0, "Lowdin_charge_e": 0.46, "moment_added_to_the_cell_muB": 0.0, "relaxation_volume_from_the_cell's_pressure_ang3": 4.2, "atoms": ["Ni 0.00 0.00 0.00", "As -0.34 1.14 -2.06", "As 0.85 -2.22 0.00", "As -0.34 1.14 2.06", "Al -1.54 1.91 0.00", "Al -0.38 -1.36 -2.01", "Al -0.38 -1.36 2.01", "As 3.13 1.10 0.00", "Al 1.99 1.94 -2.02", "Al 1.99 1.94 2.02", "Al 3.15 -1.36 0.00", "As -2.69 -2.19 -2.01", "As -3.86 1.10 0.00", "As -2.69 -2.19 2.02", "Al -3.83 -1.35 0.00"]}}, "run_times": ["r²SCAN relaxation of the host alone in the dipole's cell, with a search for lower electronic states, in our DFT code (576 atoms): 31 s on one H100.", "a search of a defect's sites and shapes, with the learned potential PET-OMat, 2 runs (576 atoms): 152 to 492 s each on 16 vCPUs (AMD EPYC 9755, Intel Xeon).", "r²SCAN relaxation of the defect in the dipole's cell, with a search for lower electronic states, in our DFT code, 25 runs (577 atoms): 54 to 116 s each on one H100.", "relaxations with a learned potential, and not DFT, 14 runs (577 atoms): 5 to 23 s each on one shared H100.", "r²SCAN relaxation of the host after the guest has left, in the dipole's cell, with a search for lower electronic states, in our DFT code, 5 runs (576 atoms): 34 to 38 s each on one H100.", "HSE06 single point of the defect in the dipole's cell, with a search for lower electronic states, in our DFT code, 4 runs (577 atoms): 74 to 225 s each on one H100.", "HSE06 single point of the host alone in the dipole's cell, with a search for lower electronic states, in our DFT code (576 atoms): 49 s on one H100.", "r²SCAN relaxation of carriers that the clean core traps, in the dipole's cell, with a search for lower electronic states, in our DFT code, 6 runs (576 atoms): 59 to 169 s each on one H100.", "HSE06 single point of carriers that the clean core traps, in the dipole's cell, with a search for lower electronic states, in our DFT code, 3 runs (576 atoms): 52 to 53 s each on one H100.", "dielectric-dependent r²SCAN hybrid single point of the defect in the dipole's cell, with a search for lower electronic states, in our DFT code (577 atoms): 131 s on one H100.", "dielectric-dependent r²SCAN hybrid single point of the host alone in the dipole's cell, with a search for lower electronic states, in our DFT code (576 atoms): 70 s on one H100.", "r²SCAN relaxation of the host alone in the perfect supercell, with a search for lower electronic states, in our DFT code (576 atoms): 24 s on one H100.", "r²SCAN relaxation of the defect in the perfect supercell, with a search for lower electronic states, in our DFT code, 11 runs (577 atoms): 42 to 114 s each on one H100.", "HSE06 single point of the defect in the perfect supercell, with a search for lower electronic states, in our DFT code, 4 runs (577 atoms): 68 to 582 s each on one H100.", "HSE06 single point of the host alone in the perfect supercell, with a search for lower electronic states, in our DFT code (576 atoms): 50 s on one H100.", "dielectric-dependent r²SCAN hybrid single point of the defect in the perfect supercell, with a search for lower electronic states, in our DFT code (577 atoms): 90 s on one H100.", "dielectric-dependent r²SCAN hybrid single point of the host alone in the perfect supercell, with a search for lower electronic states, in our DFT code (576 atoms): 72 s on one H100."]}